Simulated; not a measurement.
{"formula": "K2Mg(CO3)2", "space_group": "R-3m", "property": "relaxed structure and ground state", "method": {"name": "revPBE+D3", "program": "dft", "in_general": "The crystal is relaxed with density functional theory in a plane-wave PAW code, using revPBE+D3, with spin. That is revPBE, a GGA functional, with the D3(BJ) correction for dispersion forces. DFT starts from a learned potential's guess (PET-MAD or PET-OMat) where that lies near the starting structure, and from the starting structure too where the guess goes far. A few collinear magnetic orders are tried wherever a moment survives, and the relaxation keeps the starting symmetry unless such an order lowers it. All this is at 0 K, for perfectly ordered crystals, without zero-point energy, spin–orbit coupling or a Hubbard U."}, "structure": {"cell": {"a": 5.201, "c": 17.401}, "sites": [["K", "6c", 0, 0, 0.2113], ["Mg", "3a", 0, 0, 0], ["C", "6c", 0, 0, 0.4036], ["O", "18h", 0.1441, 0.8559, 0.595]], "relaxed_in": "revPBE+D3", "starting_structure": "a calculated one from the Materials Project", "before_relaxation": {"space_group": "R-3m", "cell": {"a": 5.16, "c": 17.102}, "sites": [["K", "6c", 0, 0, 0.2105], ["Mg", "3a", 0, 0, 0], ["C", "6c", 0, 0, 0.4041], ["O", "18h", 0.1446, 0.8554, 0.5947]]}}, "values": {"volume_Å3_per_atom": 12.35, "density_g_per_cm3": 2.72, "formation_energy_eV_per_atom": -1.909, "band_gap_eV": 4.2, "least_direct_gap_eV": 4.2, "magnetic_order": "none"}, "notes_on_the_results": {"notes": ["Relaxed K₂Mg(CO₃)₂: space group R-3m, 11 atoms in the primitive cell, 12.35 Å³ per atom, 2.72 g/cm³", "Neighbours: K has 9 O (6 at 2.75 and 3 at 2.97 Å) and 4 C (3 at 3.14 and 1 at 3.35 Å) [3 more C at 3.88 Å]. Mg has 6 O at 2.11 Å [MgO₆ octahedron]. C has 3 O at 1.30 Å and 4 K (3 at 3.14 and 1 at 3.35 Å). O has 1 C at 1.30 Å, 1 Mg at 2.11 Å and 3 K (2 at 2.75 and 1 at 2.97 Å). The shortest K–K distance is 3.38 Å and K–Mg 3.68 Å.", "Formation energy: −1.909 eV per atom, from bcc K (space group Im-3m), hcp Mg (space group P6_3/mmc), graphite (space group P6_3/mmc) and O₂ molecules.", "Magnetism: no moments survive from a start with parallel spins.", "Band gap (revPBE+D3): 4.20 eV, direct, at Γ."]}, "run_times": {"this_calculation": ["revPBE+D3 single point, 2 runs (11 atoms): 5 s (320 k-points) and 6 s (108 k-points, spin-polarised) on 4 vCPUs (AMD EPYC).", "revPBE+D3 relaxation (11 atoms, 108 k-points, 7 steps): 8 s on 4 vCPUs (AMD EPYC).", "revPBE+D3 single point with band energies, 2 runs (11 atoms, 108 k-points): 6 s (bands at 60 k-points) and 7 s (bands at 13 k-points) on 4 vCPUs (AMD EPYC).", "s-dftd3, D3 dispersion energies at several volumes (11 atoms): 2 s on 4 vCPUs (AMD EPYC).", "Together these used 2.3 vCPU-minutes."]}}